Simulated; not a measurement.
{"formula": "CaScNi2Si4", "space_group": "Amm2", "property": "Bader charges", "method": {"name": "r²SCAN, with Bader's analysis of the density", "program": "our DFT code", "known_error": "In our tests on over 100 crystals, our DFT code's and VASP's mean charges of an element differed by 0.01 e in the median, and by about 0.3 e at most, in perchlorates, where our DFT code's match a calculation with all the electrons."}, "notes": ["Sites are numbered by element in the order of the structure's list, and are given only where an element's atoms differ by 0.05 e or more.", "A Bader charge is not an oxidation state: in a salt it's usually smaller, and in an alloy it also counts how the atoms share the space.", "Our own script averages the atoms' charges, and gives any maximum of the density on a bond between two like atoms of a non-metal or metalloid to those atoms.", "Electrons between the atoms, as in an electride, count as an atom's unless the density has a maximum there."], "values": {"mean_charges_e": {"Ca": 1.35, "Sc": 1.62, "Ni": -1.03, "Si": -0.23}, "charges_of_unlike_sites_e": {"Ni1": -1.16, "Ni2": -0.89, "Si1": 0.18, "Si2": -0.59, "Si3": -0.7, "Si4": 0.19}, "mean_basin_volumes_Å3": {"Ca": 12.3, "Sc": 11.4, "Ni": 15.5, "Si": 17.7}}, "structure": {"cell": {"a": 3.842, "b": 3.912, "c": 16.674}, "sites": [["Ca", "2a", 0, 0, 0], ["Sc", "2b", 0.5, 0, 0.2159], ["Ni", "2a", 0, 0, 0.7795], ["Ni", "2b", 0.5, 0, 0.4291], ["Si", "2a", 0, 0, 0.3533], ["Si", "2a", 0, 0, 0.6488], ["Si", "2b", 0.5, 0, 0.5682], ["Si", "2b", 0.5, 0, 0.8537]], "relaxed_in": "r²SCAN", "starting_structure": "a calculated one from the Open Quantum Materials Database"}, "ground_state": {"method": "r²SCAN", "program": "our DFT code", "energy_above_hull_meV_per_atom": 10, "magnetic_order": "none"}, "run_times": {"this_property": ["Our DFT code, r²SCAN single point with Bader charges (8 atoms, 720 k-points): 42 s on 4 vCPUs (AMD EPYC)."]}}